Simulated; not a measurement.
{"series": "Capture at the levels of Li_Al–Mg_Al in wurtzite AlN", "what_changes": "the charge", "about": "These values are gathered from the members' own records, and the series may have further members that aren't given here. A pair of members is compared in the methods that have both. The methods disagree on it if two put it in opposite orders, each by more than any stated margin, and it's otherwise too close to tell if one is within that margin. Signs are counted likewise. A percentage is null where the mean size is within the margin. Agreement between methods doesn't show that they're right.", "quantities": [{"quantity": "the level above the valence band, in eV", "methods_and_checks": ["DFT, in supercells of 120 to 224 sites, with the screened hybrid HSE06, r²SCAN with 1/ε∞ of exact exchange (DD-r²SCAN), the middle-range hybrid HISS and plain r²SCAN. Each has its own band edges and its own curves, along the line between the two charges' minima. A small v is a vacancy. HSE06's levels passed their lab check, missing 55 measured ones, mostly in Si, Ge and GaN, by 0.13 eV on average (10% of the gap), while HISS's and r²SCAN's failed it. HSE06's differences within a host missed by 0.14 eV, nearly their own mean size, its only three in oxides were about 0.4 eV too shallow, and no gate oxide or silicon nitride was checked."], "members": [{"member": "(+1/0)", "note": "Its own record has further notes. It's outside the gap in r²SCAN. The search for starts, in HSE06 or r²SCAN, met a state well under its own lowest Li_Al–Mg_Al(+1), at this charge or another, in which the host had rearranged further or another defect had formed. That state wasn't taken as a start.", "HSE06": 0.34, "DD-r²SCAN": 0.9, "HISS": 0.85}, {"member": "(-1/-2)", "note": "Its own record has further notes.", "HSE06": 1.58, "DD-r²SCAN": 2.13, "HISS": 2.07, "r²SCAN": 1.11}, {"member": "(-2/-3)", "note": "Its own record has further notes.", "HSE06": 2.71, "DD-r²SCAN": 3.29, "HISS": 3.24, "r²SCAN": 2.21}], "agreement": {"margin": 0.03, "all methods": {"on_each_member's_sign": {"disagree": 0}, "on_each_pair's_order": {"disagree": 0}}, "DD-r²SCAN against HSE06": {"on_each_member's_sign": {"disagree": 0}, "on_each_pair's_order": {"disagree": 0}, "mean_difference": 0.563, "mean_absolute_difference_as_percent_of_the_mean_size": 36.5, "mean_absolute_difference_in_changes_between_members_as_percent_of_their_mean_size": 1.3}, "HISS against HSE06": {"on_each_member's_sign": {"disagree": 0}, "on_each_pair's_order": {"disagree": 0}, "mean_difference": 0.51, "mean_absolute_difference_as_percent_of_the_mean_size": 33.0, "mean_absolute_difference_in_changes_between_members_as_percent_of_their_mean_size": 1.7}, "r²SCAN against HSE06": {"on_each_member's_sign": {"disagree": 0}, "on_each_pair's_order": {"disagree": 0}, "mean_difference": -0.485, "mean_absolute_difference_as_percent_of_the_mean_size": 22.6, "mean_absolute_difference_in_changes_between_members_as_percent_of_their_mean_size": 2.7}}}, {"quantity": "the mean of the two charges' relaxation energies, in eV", "methods_and_checks": ["DFT, in supercells of 120 to 224 sites, with the screened hybrid HSE06, r²SCAN with 1/ε∞ of exact exchange (DD-r²SCAN), the middle-range hybrid HISS and plain r²SCAN. Each has its own band edges and its own curves, along the line between the two charges' minima. A small v is a vacancy. These missed their lab check: 20 in HSE06, mostly in GaN, were too large by 0.17 eV on average (53% of their mean), as an offset and not a factor, though changes within a host were good to 28%."], "members": [{"member": "(+1/0)", "note": "Its own record has further notes. DD-r²SCAN's and HISS's rest on an extended curve. In DD-r²SCAN and HISS Li_Al–Mg_Al(0) changes its electronic state on the way to the conduction band, probably as its remaining hole hops to the carrier's atom.", "HSE06": 0.64}, {"member": "(-1/-2)", "note": "Its own record has further notes.", "HSE06": 0.81, "DD-r²SCAN": 0.92, "r²SCAN": 0.58}, {"member": "(-2/-3)", "note": "Its own record has further notes.", "HSE06": 0.83, "DD-r²SCAN": 0.9, "HISS": 0.96, "r²SCAN": 0.71}]}, {"quantity": "the classical barrier to capturing a hole, in eV, where the level is in the gap and the curves give one under 2.5", "methods_and_checks": ["DFT, in supercells of 120 to 224 sites, with the screened hybrid HSE06, r²SCAN with 1/ε∞ of exact exchange (DD-r²SCAN), the middle-range hybrid HISS and plain r²SCAN. Each has its own band edges and its own curves, along the line between the two charges' minima. A small v is a vacancy. These missed their lab check: half of 16 in HSE06 were 0.12 to 2.3 eV where the measured activation energy is under 0.09, so a high one doesn't show that the real capture is slow."], "members": [{"member": "(+1/0)", "note": "Its own record has further notes.", "HSE06": 0.06, "DD-r²SCAN": 0.0, "HISS": 0.01}, {"member": "(-1/-2)", "note": "Its own record has further notes. HSE06's is 0.2 to 0.5, by where the extension begins. DD-r²SCAN's and HISS's rest on an extended curve. In HSE06 the range of the hole's barrier includes an extension from a point at which two orbitals seem to mix, which tends to be too high."}, {"member": "(-2/-3)", "note": "Its own record has further notes. HSE06's, DD-r²SCAN's, HISS's and r²SCAN's rest on an extended curve."}]}]}